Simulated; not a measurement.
{"material": "amorphous SiO₂/largely crystalline HfO₂ with an oxide layer of 50% Ac and 50% Ce, at 3.6×10¹⁴ cations/cm²", "family": "thinner and thicker dipole layers between amorphous silica and largely crystalline hafnia", "design": {"dopant": "Ce", "codopant": "Ac", "share": 50, "cations": 4}, "added_cations_1e14_per_cm2": {"Ac": 1.81, "Ce": 1.81}, "method": "Learned potentials made this structure. NEP89 quenched the two films, and PET-MAD relaxed them, and then, with every mass set to 25 u, melted the middle of the stack at 5000 K, held it at 3200 K for 4.5 ps, cooled it to 1400 K in 9 ps and then to 100 K, and relaxed it. r²SCAN at 500 eV (PAW, Γ point, dipole correction) then relaxed it for up to 12 steps, towards 0.12 eV/Å. Atoms tagged 0 stayed where the potentials put them, and those tagged 2 moved as one body. The undoped stacks' and crystalline oxides' values were calculated beforehand in the DFT code, with the same PAW files. A threshold shift is the vacuum step of a blank, which is the same stack with a layer of HfO₂, less this stack's. The blank's layer has as many cations as this one. What HSE06 adds to the blank is taken from a blank with eight. No cell was tested for whether bonds still join the silica to the hafnia.", "check_against_measurements": "At this dose the method failed its check. With La, Al and Y, mean shifts from the blank were 0.165 V off, where predicting no shift gives 0.166, though the three came out in the measured order. From the stack with no layer, which wasn't the check's zero, they were 0.05 V off. The measured values were interpolated or scaled from other doses, and the other elements and quantities are unchecked at this one. No measured shift was compared for Ac. No measured shift was compared for Ce.", "limits": "There is no silicon channel, gate metal or fixed charge, and the layer was put at the interface by hand. The potentials have no explicit long-range electrostatics. PET-MAD's energies favour large dipoles more than r²SCAN's do, so it probably exaggerates differences between layers. The slab's free faces can set its gap. The melt's height is fixed by an assumed volume for each oxide, which the added thickness mostly repeats.", "note": "This is one small glass. Its step scatters from glass to glass by 0.6 to 1.2 V, depending on the layer, so only the mean of many is a prediction. A state's shares are as the DFT code divides it among the atoms, and another division would give other shares.", "zero_of_the_shifts": "The blank only adds HfO₂ to HfO₂, which should shift nothing, yet its vacuum step lies 0.21 ± 0.05 V from that of the stack with no layer, for an unknown cause. So the zero of these shifts is unsure by about that much, and those from the blank were mostly more negative than the measured ones.", "threshold_shift_of_all_cells_V": {"mean": -0.385, "standard_error": 0.079, "cells": 124, "mean_from_the_stack_with_no_layer": -0.179}, "r2SCAN": {"vacuum_step_hafnia_less_silica_eV": -1.491, "slab_gap_eV": 1.833, "highest_filled_state_shares": {"O": 0.96, "Si": 0.0, "Hf": 0.04, "Ce": 0.0, "Ac": 0.0}, "lowest_empty_state_shares": {"O": 0.04, "Si": 0.0, "Hf": 0.0, "Ce": 0.96, "Ac": 0.0}, "threshold_shift_V": 0.813, "largest_force_left_eV_per_angstrom": 0.809, "dopants": {"Ac": {"effective_coordination_number": 5.73, "oxygen_bond_angstrom": 2.554, "share_of_its_oxygens_on_Si": 0.5, "share_of_its_oxygens_on_Hf": 0.57}, "Ce": {"effective_coordination_number": 4.92, "oxygen_bond_angstrom": 2.214, "share_of_its_oxygens_on_Si": 0.5, "share_of_its_oxygens_on_Hf": 0.5}}, "Si_O_Si_bridges": 42, "oxygens_on_one_Si": 12, "O_O_bonds": 0}, "structure_from_the_learned_potentials": {"cell_angstrom": [10.5, 10.5, 28.0], "elements": "O Si O Si O O O O O O Si O Si O O O O Si O Si O O O Si O O Si O O O O Si Si Si O O Si O Si O O O O O O O Si Si Si O Si O Si Si O Si O O O O Si O Si Si O O O O O O Si O O Hf O O O O O O O Hf O O Hf O O Hf Hf Hf Hf O O O O O Hf O O O O O Hf O Hf Hf Hf O Hf O Hf Hf O O O Hf O Hf Hf O O O O Hf O O O O O O Hf O O Hf O O Hf O O Hf Hf O O O Ce O O Ac O O Ac O O O Ce", "tags": "10001100010110110101101110011001111100011100111000100111100001000000010011211212221112221112221121211221212112211211211221221222211222112112221111111111111", "positions_angstrom": [[0.868, 3.629, 9.866], [8.499, 0.38, 6.446], [6.005, 5.307, 8.038], [9.253, 5.872, 6.981], [6.623, 2.019, 11.992], [6.969, 3.69, 9.934], [2.183, 1.842, 8.227], [8.112, 10.235, 7.889], [0.698, 2.908, 6.306], [6.372, 8.939, 9.33], [9.8, 2.844, 7.154], [9.248, 5.353, 10.207], [1.04, 2.099, 9.342], [5.594, 0.103, 7.42], [2.988, 3.129, 11.959], [6.291, 7.578, 17.609], [1.512, 9.627, 7.896], [6.809, 8.436, 10.805], [10.091, 1.973, 8.49], [9.43, 6.924, 9.866], [4.467, 4.132, 9.965], [7.318, 10.379, 5.434], [6.423, 0.989, 9.726], [3.627, 4.573, 11.328], [6.445, 9.818, 11.749], [7.854, 5.862, 6.149], [1.434, 7.113, 6.132], [5.007, 2.59, 14.648], [2.813, 8.205, 9.829], [1.994, 0.681, 5.866], [9.397, 4.352, 7.52], [9.231, 7.006, 15.402], [6.689, 8.343, 16.236], [2.778, 1.48, 11.794], [2.684, 5.193, 16.756], [2.547, 5.696, 10.82], [5.011, 2.874, 6.231], [5.503, 6.865, 5.931], [4.252, 7.87, 5.939], [5.877, 7.388, 11.588], [2.52, 7.912, 12.274], [1.61, 1.255, 10.64], [9.069, 6.907, 8.245], [4.816, 9.271, 5.223], [8.342, 7.879, 10.648], [0.427, 7.336, 10.412], [7.54, 3.255, 11.388], [2.5, 8.381, 8.287], [2.096, 2.129, 6.622], [8.59, 2.023, 6.424], [2.01, 7.24, 10.893], [5.71, 4.23, 5.65], [5.738, 3.947, 8.915], [10.152, 4.159, 10.793], [9.13, 2.908, 11.139], [5.887, 0.788, 11.241], [0.262, 4.711, 12.164], [1.685, 7.072, 7.751], [0.053, 6.23, 6.013], [9.991, 10.393, 6.14], [1.025, 9.971, 6.365], [7.595, 4.307, 12.611], [6.66, 10.376, 8.602], [6.28, 5.552, 6.437], [3.852, 8.416, 7.406], [5.303, 1.534, 5.349], [3.381, 3.003, 6.197], [5.571, 2.79, 7.776], [1.128, 8.597, 5.537], [2.357, 0.901, 13.258], [5.718, 0.02, 5.797], [2.946, 6.941, 5.446], [4.594, 0.066, 19.046], [2.245, 9.732, 15.063], [6.317, 9.044, 20.957], [4.398, 5.182, 12.626], [1.49, 8.465, 16.675], [6.315, 3.797, 20.958], [8.388, 3.09, 15.402], [8.068, 3.471, 22.769], [8.067, 8.723, 22.77], [4.565, 4.912, 21.252], [8.23, 5.948, 14.736], [0.948, 10.451, 18.9], [9.983, 1.956, 18.838], [9.816, 9.045, 20.954], [1.074, 1.029, 22.717], [8.066, 10.16, 21.244], [9.366, 1.163, 15.121], [2.856, 0.988, 18.471], [7.753, 3.415, 17.277], [9.819, 1.071, 20.763], [4.568, 1.029, 22.716], [2.813, 3.798, 20.959], [6.372, 4.816, 16.973], [1.438, 2.541, 18.768], [4.567, 10.159, 21.245], [0.169, 2.382, 14.284], [1.064, 3.469, 22.777], [7.993, 5.226, 19.063], [6.319, 9.88, 16.624], [6.316, 6.322, 20.767], [2.816, 7.575, 22.349], [9.696, 3.737, 17.865], [2.815, 2.322, 22.344], [1.626, 6.553, 15.619], [9.816, 2.325, 22.345], [2.654, 0.546, 16.46], [5.873, 0.84, 15.141], [1.062, 8.722, 22.771], [1.066, 4.91, 21.252], [9.888, 5.891, 18.585], [8.084, 10.116, 19.124], [2.818, 1.075, 20.757], [9.855, 7.856, 18.439], [2.782, 4.22, 18.444], [4.562, 3.469, 22.773], [6.173, 5.958, 18.611], [10.428, 9.418, 17.472], [9.819, 3.794, 20.958], [8.059, 1.032, 22.714], [1.114, 5.18, 19.167], [1.072, 6.282, 22.721], [1.065, 10.161, 21.244], [4.5, 5.034, 19.142], [2.821, 6.325, 20.764], [2.814, 9.05, 20.962], [9.816, 6.321, 20.767], [8.068, 6.281, 22.722], [0.244, 10.156, 15.23], [6.558, 0.645, 18.569], [6.314, 1.072, 20.758], [4.567, 8.719, 22.77], [6.317, 7.573, 22.349], [3.745, 2.61, 17.775], [8.39, 8.266, 16.052], [9.816, 7.577, 22.346], [1.38, 4.858, 14.565], [2.981, 7.779, 14.804], [6.314, 2.324, 22.342], [8.068, 4.911, 21.249], [4.566, 6.278, 22.726], [10.088, 6.107, 16.537], [9.57, 0.929, 17.146], [4.527, 8.146, 13.143], [10.498, 7.3, 14.464], [4.38, 10.062, 14.408], [6.058, 4.858, 14.324], [7.876, 2.276, 18.949], [4.259, 0.846, 11.37], [2.619, 2.823, 14.873], [7.643, 0.561, 14.369], [6.477, 1.825, 16.884], [5.99, 7.673, 14.93], [9.817, 4.392, 13.967]]}, "structure_after_r2SCAN": {"cell_angstrom": [10.5, 10.5, 28.0], "elements": "O Si O Si O O O O O O Si O Si O O O O Si O Si O O O Si O O Si O O O O Si Si Si O O Si O Si O O O O O O O Si Si Si O Si O Si Si O Si O O O O Si O Si Si O O O O O O Si O O Hf O O O O O O O Hf O O Hf O O Hf Hf Hf Hf O O O O O Hf O O O O O Hf O Hf Hf Hf O Hf O Hf Hf O O O Hf O Hf Hf O O O O Hf O O O O O O Hf O O Hf O O Hf O O Hf Hf O O O Ce O O Ac O O Ac O O O Ce", "tags": "10001100010110110101101110011001111100011100111000100111100001000000010011211212221112221112221121211221212112211211211221221222211222112112221111111111111", "positions_angstrom": [[0.881, 3.63, 9.8], [8.499, 0.38, 6.446], [6.005, 5.307, 8.038], [9.253, 5.872, 6.981], [6.563, 2.15, 11.922], [6.99, 3.72, 9.888], [2.183, 1.842, 8.227], [8.112, 10.235, 7.889], [0.698, 2.908, 6.306], [6.359, 8.955, 9.364], [9.8, 2.844, 7.154], [9.304, 5.382, 10.219], [1.03, 2.093, 9.32], [5.594, 0.103, 7.42], [2.939, 3.12, 11.837], [6.192, 8.292, 17.442], [1.512, 9.627, 7.896], [6.841, 8.494, 10.852], [10.091, 1.973, 8.49], [9.451, 6.95, 9.861], [4.452, 4.109, 9.929], [7.318, 10.379, 5.434], [6.32, 1.029, 9.672], [3.556, 4.582, 11.225], [6.566, 9.948, 11.711], [7.854, 5.862, 6.149], [1.434, 7.113, 6.132], [5.113, 3.239, 14.478], [2.841, 8.244, 9.823], [1.994, 0.681, 5.866], [9.397, 4.352, 7.52], [9.242, 7.72, 15.027], [6.597, 8.947, 16.013], [2.734, 1.49, 11.733], [2.638, 5.793, 16.542], [2.524, 5.716, 10.679], [5.011, 2.874, 6.231], [5.503, 6.865, 5.931], [4.252, 7.87, 5.939], [5.93, 7.554, 11.8], [2.597, 7.887, 12.245], [1.566, 1.218, 10.606], [9.069, 6.907, 8.245], [4.816, 9.271, 5.223], [8.35, 7.89, 10.644], [0.435, 7.397, 10.416], [7.577, 3.332, 11.348], [2.5, 8.381, 8.287], [2.096, 2.129, 6.622], [8.59, 2.023, 6.424], [2.028, 7.263, 10.874], [5.71, 4.23, 5.65], [5.738, 3.947, 8.915], [10.178, 4.14, 10.757], [9.135, 2.893, 11.051], [5.891, 0.865, 11.218], [0.372, 4.625, 12.102], [1.685, 7.072, 7.751], [0.053, 6.23, 6.013], [9.991, 10.393, 6.14], [1.025, 9.971, 6.365], [7.671, 4.455, 12.48], [6.66, 10.376, 8.602], [6.28, 5.552, 6.437], [3.852, 8.416, 7.406], [5.303, 1.534, 5.349], [3.381, 3.003, 6.197], [5.571, 2.79, 7.776], [1.128, 8.597, 5.537], [2.259, 0.89, 13.177], [5.718, 0.02, 5.797], [2.946, 6.941, 5.446], [4.578, 0.662, 18.79], [1.891, 10.279, 14.997], [6.287, 9.618, 20.681], [4.228, 5.151, 12.561], [1.306, 9.024, 16.602], [6.285, 4.371, 20.682], [8.414, 3.77, 15.25], [8.038, 4.045, 22.493], [8.037, 9.296, 22.494], [4.535, 5.485, 20.976], [8.381, 6.687, 14.158], [0.938, 11.002, 18.72], [9.944, 2.697, 18.666], [9.786, 9.619, 20.677], [1.044, 1.602, 22.441], [8.036, 10.734, 20.968], [9.381, 1.862, 15.072], [2.822, 1.566, 18.213], [7.665, 4.075, 17.097], [9.789, 1.644, 20.486], [4.538, 1.602, 22.44], [2.783, 4.372, 20.683], [6.402, 5.555, 16.65], [1.411, 3.144, 18.569], [4.538, 10.732, 20.968], [0.335, 2.964, 14.37], [1.034, 4.043, 22.501], [7.929, 5.795, 18.79], [6.311, 10.518, 16.327], [6.286, 6.895, 20.491], [2.786, 8.148, 22.072], [9.65, 4.394, 17.595], [2.786, 2.896, 22.068], [1.594, 7.207, 15.495], [9.787, 2.898, 22.069], [2.594, 1.094, 16.231], [5.999, 1.498, 14.829], [1.032, 9.296, 22.495], [1.036, 5.483, 20.975], [9.826, 6.478, 18.291], [8.073, 10.682, 18.832], [2.789, 1.649, 20.48], [9.604, 8.396, 18.181], [2.749, 4.809, 18.223], [4.532, 4.043, 22.496], [6.129, 6.612, 18.331], [10.227, 10.047, 17.407], [9.789, 4.368, 20.682], [8.029, 1.606, 22.438], [1.065, 5.788, 18.891], [1.042, 6.855, 22.444], [1.035, 10.735, 20.967], [4.503, 5.607, 18.86], [2.791, 6.898, 20.488], [2.785, 9.623, 20.686], [9.786, 6.894, 20.491], [8.038, 6.854, 22.446], [-0.045, 10.68, 15.327], [6.54, 1.247, 18.306], [6.284, 1.645, 20.482], [4.538, 9.292, 22.494], [6.287, 8.146, 22.073], [3.68, 3.189, 17.511], [8.267, 8.81, 15.769], [9.787, 8.151, 22.07], [1.359, 5.574, 14.356], [2.93, 8.533, 14.727], [6.284, 2.897, 22.066], [8.038, 5.484, 20.973], [4.536, 6.852, 22.45], [10.011, 6.728, 16.18], [9.494, 1.621, 17.068], [4.421, 8.826, 13.08], [10.6, 8.18, 14.299], [4.702, 10.687, 13.996], [6.146, 5.501, 13.901], [7.832, 2.927, 18.769], [4.243, 0.796, 11.402], [2.76, 3.545, 14.633], [7.797, 1.234, 14.138], [6.499, 2.452, 16.666], [5.848, 8.191, 14.777], [9.882, 4.958, 13.881]]}, "run_times": ["melt and quench of 2 cells with the learned potential PET-MAD, 64 runs (155 atoms): 1,849 to 4,348 s each on 4 vCPUs (AMD EPYC, Intel Xeon).", "r²SCAN relaxation, 128 runs (155 atoms): 403 to 8,822 s each on 16 vCPUs (AMD EPYC, Intel Xeon).", "HSE06 single point, 4 runs (155 atoms): 722 to 1,228 s each on 16 vCPUs (AMD EPYC, Intel Xeon)."]}